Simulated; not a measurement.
{"formula": "Li2Pb2O3", "space_group": "P2_1/c", "property": "band gap", "method": {"name": "HSE06, without phonons or spin–orbit coupling, but for the values that name the coupling", "program": "dft", "known_error": "In our tests on 150 semiconductors to which it gave 1 to 4 eV, HSE06 missed the measured gap by 0.3 eV on average, and was up to about 1 eV too narrow in ionic ones."}, "notes": ["HSE06's band edges were sought on its k-mesh, at points where the ground state's bands lie at or near their edges, and where its own levels pointed to a narrower gap. So a place that symmetry doesn't fix is usually taken from those bands, and is only rough.", "The change that spin–orbit coupling makes to the gap is from HSE06 made self-consistent with it.", "In our tests on 16 gaps under 4 eV, HSE06 with the coupling was 0.2 eV narrower than measured on average, and it can be 1 eV narrower in an ionic crystal.", "Coordinates of k are in the reciprocal axes of the conventional cell."], "values": {"band_gap_eV": 2.93, "gap_type": "indirect", "valence_top_at": "Γ", "conduction_bottom_at": "near k = (0.5, 0.41, 0.01)", "least_direct_gap_eV": 3.2, "least_direct_gap_at": "near k = (0.5, 0.35, 0.01)", "band_gap_with_spin_orbit_eV": 2.85, "least_direct_gap_with_spin_orbit_eV": 3.11}, "structure": {"cell": {"a": 5.648, "b": 5.567, "c": 9.321, "beta": 126.14}, "sites": [["Li", "4e", 0.0863, 0.1417, 0.8477], ["Pb", "4e", 0.2811, 0.6825, 0.0614], ["O", "2a", 0, 0, 0], ["O", "4e", 0.0579, 0.5426, 0.1736]], "relaxed_in": "r²SCAN+rVV10", "starting_structure": "a calculated one from the Alexandria database"}, "ground_state": {"method": "r²SCAN+rVV10", "program": "dft", "energy_above_hull_meV_per_atom": 90, "band_gap_eV": 2.33, "band_gap_with_spin_orbit_eV": 2.25, "magnetic_order": "none"}, "run_times": {"this_property": ["HSE06 single point with band energies, 2 runs (14 atoms): 13 s (18 k-points, bands at 3 k-points) and 30 s (40 k-points, bands at 8 k-points) on 16 vCPUs (Intel Xeon).", "HSE06+SOC single point with band energies (14 atoms, 18 k-points, bands at 3 k-points): 1.7 min on 16 vCPUs (Intel Xeon).", "Together these used 39 vCPU-minutes."]}}